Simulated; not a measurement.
{"formula": "Ba3HfV2O9", "space_group": "C2", "property": "phonon spectrum", "method": {"name": "harmonic phonons by finite displacements in r²SCAN+U", "program": "The DFT code for the forces and phonopy 4.13 for the interpolation, with our own scripts for the force constants and sums", "known_error": "In our tests of r²SCAN on magnetic insulators, mostly with a U, the highest optical frequency at Γ, without any longitudinal shift, was typically 1% from the measured one and at worst 35% (17 crystals), and the entropy, which lacks the spins' part, up to 22% too low (4)."}, "notes": ["The force constants are from frozen waves at 6 distinct wavevectors, on a superlattice that is at least 11 Å across.", "The LO–TO splitting is from Born charges and ε∞ found by perturbation theory with PBEsol+U, on the crystal as relaxed in PBEsol+U, with a U of 2.4 eV on V, so the longitudinal modes and the highest frequency are less sure than the rest.", "The optical frequencies at Γ are without the shift of the longitudinal modes.", "The sums over the modes are given whether or not the crystal survives to each temperature, and leave out anharmonicity, thermal expansion and the spins' part.", "An instability between the calculated wavevectors could be missed, as could a weak one to a uniform strain.", "The Debye temperature is that of a Debye spectrum with the same mean frequency, and can lie far from the usual one, which rests on the sound waves.", "The dispersion's lines are in the reciprocal axes of the conventional cell, and run from Γ up to the wave that doubles the primitive cell. A point with * is interpolated, which is least sure for the lowest branches, and can make a real mode imaginary. At ζ = 0 the longitudinal modes have their shift for that direction.", "Wavevectors q are in the reciprocal axes of the conventional cell.", "The values leave out spin–orbit coupling.", "The remaining notes are on the crystal's structure and ground state.", "r²SCAN+U can choose the wrong magnetic order, or give one to a crystal that really has none.", "A U can give moments to a compound with one d electron that really has none, as it does the metal SrVO₃, and VO₂, whose ions really pair.", "With a U, an order of the d orbitals can distort a crystal far more than it really does."], "caution": "Some of these results are doubtful; see the notes after them.", "values": {"has_imaginary_modes": false, "highest_frequency_cm-1": 780, "optical_frequencies_at_gamma_cm-1": [106, 107, 112, 113, 117, 117, 145, 149, 154, 177, 182, 193, 202, 203, 206, 208, 213, 226, 267, 268, 284, 291, 297, 305, 321, 337, 339, 383, 383, 398, 399, 436, 439, 460, 485, 485, 506, 536, 550, 598, 726, 777], "highest_longitudinal_frequency_at_gamma_cm-1": 778, "frequencies_at_zone_boundary_cm-1": {"q = (0, 0, 1/2)": [63, 67, 80, 84, 110, 113, 128, 128, 132, 132, 150, 158, 166, 169, 171, 193, 197, 213, 221, 240, 250, 263, 289, 296, 314, 321, 322, 328, 334, 346, 368, 405, 406, 412, 441, 465, 470, 483, 488, 527, 540, 601, 698, 708, 779], "q = (1, 0, 0)": [84, 87, 90, 100, 103, 106, 107, 110, 118, 134, 145, 159, 184, 192, 203, 219, 228, 228, 242, 252, 257, 259, 279, 313, 317, 328, 332, 339, 346, 361, 372, 384, 393, 427, 444, 452, 470, 476, 485, 536, 537, 595, 675, 720, 765], "q = (1/2, 1/2, 0)": [85, 90, 91, 97, 99, 104, 106, 110, 117, 140, 145, 172, 192, 200, 206, 216, 230, 237, 246, 251, 264, 266, 295, 304, 316, 318, 328, 342, 347, 362, 369, 385, 393, 421, 449, 455, 460, 478, 486, 531, 556, 563, 708, 720, 759], "q = (1/2, 1/2, 1/2)": [93, 97, 98, 99, 103, 103, 108, 122, 132, 133, 147, 154, 196, 206, 212, 220, 225, 230, 232, 255, 260, 277, 278, 302, 310, 315, 324, 334, 338, 360, 374, 379, 393, 433, 444, 450, 459, 474, 484, 539, 549, 570, 700, 724, 754], "q = (1, 0, 1/2)": [96, 98, 99, 99, 105, 105, 107, 118, 137, 139, 144, 162, 189, 192, 209, 217, 219, 227, 228, 241, 260, 261, 278, 296, 298, 322, 328, 331, 337, 375, 381, 387, 392, 434, 441, 452, 459, 477, 491, 503, 549, 596, 651, 747, 761]}, "dispersion_cm-1": {"(ζ, 0, 0)": {"ζ = 0": [0, 0, 0, 106, 107, 112, 113, 117, 117, 145, 150, 154, 182, 190, 198, 202, 203, 208, 213, 215, 262, 267, 283, 291, 294, 305, 321, 327, 339, 383, 383, 396, 399, 436, 439, 447, 460, 485, 505, 522, 536, 598, 635, 732, 777], "ζ = 1/2*": [52, 53, 93, 97, 107, 108, 110, 115, 116, 142, 146, 159, 187, 191, 196, 214, 218, 218, 225, 233, 240, 279, 286, 299, 301, 312, 322, 333, 342, 371, 379, 395, 400, 436, 445, 450, 464, 478, 490, 526, 541, 597, 653, 729, 770], "ζ = 1": [84, 87, 90, 100, 103, 106, 107, 110, 118, 134, 145, 159, 184, 192, 203, 219, 228, 228, 242, 252, 257, 259, 279, 313, 317, 328, 332, 339, 346, 361, 372, 384, 393, 427, 444, 452, 470, 476, 485, 536, 537, 595, 675, 720, 765]}, "(0, ζ, 0)": {"ζ = 0": [0, 0, 0, 106, 107, 112, 113, 117, 117, 146, 149, 154, 177, 193, 196, 202, 203, 206, 208, 226, 267, 268, 279, 284, 293, 297, 305, 322, 337, 382, 383, 395, 398, 435, 436, 451, 460, 485, 506, 512, 550, 579, 689, 726, 778], "ζ = 1/2*": [75, 90, 96, 99, 99, 104, 109, 110, 121, 142, 146, 156, 198, 206, 206, 227, 230, 237, 242, 251, 260, 266, 291, 300, 316, 318, 324, 346, 347, 366, 366, 381, 395, 434, 439, 454, 459, 473, 502, 516, 558, 564, 713, 717, 762], "ζ = 1": [84, 87, 90, 100, 103, 106, 107, 110, 118, 134, 145, 159, 184, 192, 203, 219, 228, 228, 242, 252, 257, 259, 279, 313, 317, 328, 332, 339, 346, 361, 372, 384, 393, 427, 444, 452, 470, 476, 485, 536, 537, 595, 675, 720, 765]}, "(0, 0, ζ)": {"ζ = 0": [0, 0, 0, 106, 107, 112, 113, 117, 117, 145, 149, 154, 177, 182, 198, 202, 206, 208, 213, 226, 258, 267, 282, 291, 292, 305, 321, 321, 339, 383, 383, 397, 399, 428, 439, 450, 465, 485, 487, 527, 536, 598, 665, 728, 777], "ζ = 1/4*": [39, 42, 71, 96, 99, 106, 120, 125, 125, 145, 148, 155, 176, 178, 182, 193, 201, 212, 222, 236, 242, 273, 288, 290, 300, 311, 318, 325, 341, 365, 376, 402, 404, 418, 439, 461, 467, 484, 488, 527, 538, 600, 677, 722, 778], "ζ = 1/2": [63, 67, 80, 84, 110, 113, 128, 128, 132, 132, 150, 158, 166, 169, 171, 193, 197, 213, 221, 240, 250, 263, 289, 296, 314, 321, 322, 328, 334, 346, 368, 405, 406, 412, 441, 465, 470, 483, 488, 527, 540, 601, 698, 708, 779]}}, "density_of_states": {"bin_width_cm-1": 40, "percent_of_modes": [0, 2, 16, 8, 5, 11, 7, 8, 8, 7, 4, 8, 4, 3, 2, 0, 1, 2, 3, 2]}, "mean_frequency_cm-1": 309, "mean_frequency_by_element_cm-1": {"Ba": 117, "Hf": 161, "V": 300, "O": 392}, "debye_temperature_of_the_mean_frequency_K": 594, "widest_gap_cm-1": 0, "zero_point_energy_meV_per_atom": 57.5, "vibrational_free_energy_meV_per_atom": {"50 K": 57, "100 K": 56, "200 K": 45, "298 K": 26, "600 K": -70, "1000 K": -253}, "vibrational_entropy_J_per_K_mol_atoms": {"50 K": 1.4, "100 K": 5.7, "200 K": 14.7, "298 K": 22.1, "600 K": 37.6, "1000 K": 49.9}, "isochoric_heat_capacity_J_per_K_mol_atoms": {"50 K": 3.5, "100 K": 9.2, "200 K": 16.8, "298 K": 20.3, "600 K": 23.5, "1000 K": 24.4}, "isochoric_specific_heat_at_298_K_J_per_g_K": 0.363, "mean_on_site_force_constant_N_per_m": {"Ba": 127, "Hf": 345, "V": 328, "O": 168}, "rms_displacement_along_one_axis_at_298_K_Å": {"Ba": 0.071, "Hf": 0.054, "V": 0.061, "O": 0.078}, "rms_displacement_along_one_axis_at_0_K_Å": {"Ba": 0.034, "Hf": 0.027, "V": 0.037, "O": 0.057}, "rms_displacement_by_axis_at_298_K_Å": {"Ba": {"a": 0.07, "b": 0.072, "c": 0.071}, "Hf": {"a": 0.054, "b": 0.055, "c": 0.054}, "V": {"a": 0.062, "b": 0.059, "c": 0.062}, "O": {"a": 0.077, "b": 0.078, "c": 0.078}}}, "structure": {"cell": {"a": 9.93, "b": 5.694, "c": 7.002, "beta": 90.55}, "sites": [["Ba", "2a", 0, 0, 0], ["Ba", "4c", 0.1668, 0.4994, 0.328], ["Hf", "2b", 0, 0.998, 0.5], ["V", "4c", 0.1633, 0.49, 0.8342], ["O", "2a", 0, 0.5068, 0], ["O", "4c", 0.0836, 0.2579, 0.6727], ["O", "4c", 0.0883, 0.7419, 0.6778], ["O", "4c", 0.171, 0.9999, 0.3314], ["O", "4c", 0.2457, 0.2853, 0.9914]], "relaxed_in": "r²SCAN+U (U = 1 eV on V)", "starting_structure": "a calculated one from the Alexandria database"}, "ground_state": {"method": "r²SCAN+U", "program": "dft", "energy_above_hull_meV_per_atom": 50, "magnetic_order": "antiferromagnetic"}, "notes_on_the_results": {"notes": ["The zone's boundary is listed only where a wave doubles the cell. The softest mode there has 53% of its kinetic energy on Ba and 31% on Hf, and moves the atoms mostly along b.", "The spectrum has no gap wider than 6 cm⁻¹.", "The forces are those of its calculated antiferromagnetic order at 0 K.", "Its d or f orbitals are ordered, and how its modes split depends on which of their states the search found.", "The remaining notes are on the crystal's structure and ground state.", "The crystal's relaxation began in space group P-3m1 with 15 atoms in the primitive cell, and didn't keep that symmetry.", "The lowest calculated mixture of competing phases rests on the fitted energy of V, with which that metal's compounds are usually off by 0.1 eV for each of its atoms, and seldom by over 0.3. Alloys and other metal-rich compounds of V are left out in r²SCAN+U, and one of them might lower the mixture."]}, "run_times": {"this_property": ["r²SCAN+U single point, 215 runs (spin-polarised): from 35 s (30 atoms, 64 k-points) to 6.4 min (60 atoms, 32 k-points) on 16 vCPUs, summing to 6.8 h.", "PBEsol+U single point, 2 runs (30 atoms, 24 k-points, spin-polarised): 62 to 63 s each on 4 vCPUs (Intel Xeon).", "PBEsol+U single point, 2 runs (30 atoms, spin-polarised): 85 s (108 k-points) and 2.0 min (192 k-points) on 16 vCPUs (Intel Xeon).", "PBEsol+U search for the lowest filling of the orbitals (30 atoms, 9 k-points, spin-polarised, light settings): 2.7 min on 4 vCPUs (Intel Xeon).", "PBEsol+U relaxation, 2 runs (30 atoms, spin-polarised): 19 s (45 k-points, 2 steps) and 42 s (24 k-points, 8 steps) on 16 vCPUs.", "PBEsol+U single point with band energies, 3 runs (30 atoms, 108 k-points, spin-polarised): from 41 s (bands at 29 k-points) to 2.5 min (bands at 106 k-points) on 16 vCPUs, summing to 3.9 min.", "PBEsol+U DFPT permittivity and Born charges with their ground state (30 atoms, 72 k-points, further k-points of its own for the field's response, spin-polarised): 6.7 min on 16 vCPUs (Intel Xeon).", "phonopy, phonon spectrum and thermal properties from given force constants (15 atoms): 6 s on 4 vCPUs (AMD EPYC).", "phonopy, phonon density of states from given force constants (15 atoms): 3 s on 4 vCPUs (AMD EPYC).", "phonopy, phonon dispersion from given force constants (15 atoms): 2 s on 4 vCPUs (AMD EPYC).", "Together these used 114 vCPU-hours."]}}